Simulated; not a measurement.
{"material": "TiCu₂Al on O-terminated diamond(111)", "family": "contacts to diamond", "design": {"semiconductor": "diamond", "face": "(111)", "contact": "TiCu2Al", "termination": "O"}, "name": "TiCu₂Al on O-terminated diamond(111)", "semiconductor": "diamond", "semiconductor_face": "(111)", "contact": "TiCu2Al", "contact_structure": "relaxed from COD 1541231", "contact_space_group": "Fm-3m", "spin": "none, so any magnetic order is left out", "terminating_element": "O", "segregated_element": null, "method": "Periodic cells of alternating semiconductor and contact, each with two interfaces and its own orientation of the contact, which takes the strain. The learned potential PET-MAD chose each cell's endings and arrangement. Our DFT code then relaxed all but the semiconductor's middle in r²SCAN (PAW, 480 eV). A barrier joins r²SCAN's Fermi level to the bulk's HSE06 band edges through the electrostatic potential in that middle, with spin–orbit coupling in the valence edge. It and the interface energy are means of the cell's two interfaces. The interface energy is against the bulk semiconductor and the strained contact, whose strain energy is the learned potential's, at the chemical potentials given, which are in the middle of any range that is left free, and against the pure element for any added atoms. That with no reservoir has each cell at the potentials that favour it least, of those that the two crystals allow. A relaxation has settled once its forces are under 0.12 eV/Å and the next step promises under 0.03 eV, or once they are under 0.35 eV/Å and two steps have gained under 0.03 eV.", "check_against_measurements": {"summary": "This method failed its comparison with measurements on such contacts. Against published hole barriers of 38 contacts on bare or terminated diamond, it was 0.62 eV off (root mean square), and 0.31 eV too high on average. The difference between two contacts or terminations was 0.66 eV off, which ties with the 0.67 eV of predicting none. Compounds and interface energies are unchecked. That comparison came before terminated faces were made to keep their order, and a rerun of most of those cases was no better. The calculated gap is 5.30 eV, against a measured 5.47 (as quoted by Baumann and Nemanich, Journal of Applied Physics 83, 2072, 1998). So these values are this method's, and aren't known to be a real contact's.", "properties": {}}, "notes": ["with one cell, the barrier is that of the arrangement found, and another search could give a different one", "the interface energy includes the added atoms' binding, against their own gas or crystal, so it can be negative", "every interface is clean and at 0 K; the search lets the outer 3 to 4 Å of each crystal mix, which for a reactive metal can take up most or all of the contact, as that may be only 11 Å thick", "the search is short and can miss the lowest arrangement, and the barriers have no image lowering or band bending", "the k-mesh is shifted to leave out the zone's centre, so states at a band's very edge aren't sampled; a negative barrier means that the Fermi level lies in the band, and its size is rough", "VASP supplied the band edges' small steps from the k-mesh to the true extrema, and the spin–orbit shift", "each face has one terminating atom for each of its outer atoms, and the search favoured arrangements that keep that layer on it under the contact"], "electron_barrier_eV": 3.2, "hole_barrier_eV": 2.1, "hse06_band_gap_eV": 5.3, "interface_energy_J_per_m2": -6.44, "interface_energy_with_no_reservoir_J_per_m2": -6.24, "values_are": "means over the cells", "cells_without_a_result": 0, "barrier_standard_error_eV": 0.52, "barrier_standard_error_is": "from the 0.52 eV by which such a contact's cells usually scatter", "chemical_potentials_against_the_elements_eV": {"C": 0.0, "Ti": -0.46, "Cu": -0.23, "Al": -0.46}, "cells": [{"contact_face": "(100)", "contact_strains_percent": [3.1, -0.8], "area_angstrom2": 54.9, "formula": "C200Al15Cu24O20Ti15", "electron_barrier_eV": 3.2, "hole_barrier_eV": 2.1, "interface_energy_J_per_m2": -6.44, "k_mesh": [6, 2, 1], "largest_force_eV_per_angstrom": 0.314, "relaxation_settled": true, "thickest_mixed_layer_angstrom": 0.0, "contact_atoms": 54, "contact_atoms_over_3.6_angstrom_from_the_semiconductors": 42, "structure_from_the_learned_potential": {"lattice_angstrom": [[0.0, 4.361, 0.0], [-12.589, 0.0, 0.0], [3.767, -1.519, 36.181]], "species": ["Al", "Al", "Al", "Ti", "Ti", "Ti", "Cu", "Cu", "Cu", "Cu", "Cu", "Cu", "Ti", "Ti", "Ti", "Al", "Al", "Al", "O", "O", "O", "O", "O", "O", "O", "O", "O", "O", "C", "C", "C", "C", "C", "C", "C", "C", "C", "C", "C", "C", "C", "C", "C", "C", "C", "C", "C", "C", "C", "C", "C", "C", "C", "C", "C", "C", "C", "C", "C", "C", "C", "C", "C", "C", "C", "C", "C", "C", "C", "C", "C", "C", "C", "C", "C", "C", "C", "C", "C", "C", "C", "C", "C", "C", "C", "C", "C", "C", "C", "C", "C", "C", "C", "C", "C", "C", "C", "C", "C", "C", "C", "C", "C", "C", "C", "C", "C", "C", "C", "C", "C", "C", "C", "C", "C", "C", "C", "C", "C", "C", "C", "C", "C", "C", "C", "C", "C", "C", "C", "C", "C", "C", "C", "C", "C", "C", "C", "C", "C", "C", "C", "C", "C", "C", "C", "C", "C", "C", "C", "C", "C", "C", "C", "C", "C", "C", "C", "C", "C", "C", "C", "C", "C", "C", "C", "C", "C", "C", "C", "C", "C", "C", "C", "C", "C", "C", "C", "C", "C", "C", "C", "C", "C", "C", "C", "C", "C", "C", "C", "C", "C", "C", "C", "C", "C", "C", "C", "C", "C", "C", "C", "C", "C", "C", "C", "C", "C", "C", "C", "C", "C", "C", "C", "C", "C", "C", "C", "C", "C", "C", "C", "C", "C", "C", "C", "C", "C", "C", "O", "O", "O", "O", "O", "O", "O", "O", "O", "O", "Al", "Al", "Al", "Ti", "Ti", "Ti", "Cu", "Cu", "Cu", "Cu", "Cu", "Cu", "Ti", "Ti", "Ti", "Al", "Al", "Al", "Cu", "Cu", "Cu", "Cu", "Cu", "Cu", "Ti", "Ti", "Ti", "Al", "Al", "Al", "Cu", "Cu", "Cu", "Cu", "Cu", "Cu"], "cartesian_positions_angstrom": [[-2.934, 1.159, -16.205], [-7.128, 1.151, -16.205], [-11.325, 1.059, -16.192], [-5.032, 3.291, -16.16], [-0.838, 3.323, -16.127], [-9.227, 3.318, -16.127], [-5.028, 1.098, -14.819], [-0.823, 1.153, -14.809], [-9.235, 1.147, -14.81], [-2.969, 3.374, -14.798], [-7.096, 3.368, -14.8], [-11.328, 3.14, -14.781], [-7.184, 1.217, -13.195], [-2.881, 1.219, -13.192], [-11.325, 0.946, -13.141], [-1.003, 3.448, -13.099], [-9.061, 3.452, -13.096], [-5.035, 3.102, -13.065], [-1.312, 2.123, -11.968], [-8.76, 2.127, -11.964], [-5.041, 0.081, -11.957], [-12.551, 4.344, -11.938], [-10.103, 4.35, -11.934], [-6.264, 2.244, -11.922], [-3.816, 2.239, -11.919], [-2.462, 4.315, -11.917], [-7.625, 4.318, -11.919], [-11.336, 2.202, -11.891], [-5.035, 0.025, -10.557], [-1.28, 2.169, -10.555], [-8.794, 2.174, -10.549], [-12.587, 4.359, -10.526], [-10.075, 4.362, -10.523], [-2.508, 4.355, -10.514], [-3.785, 2.2, -10.514], [-6.288, 2.204, -10.517], [-7.568, 4.36, -10.518], [-11.334, 2.186, -10.507], [-10.066, 2.904, -10.018], [-3.776, 0.737, -10.027], [-6.297, 0.739, -10.029], [-0.015, 2.901, -10.017], [-1.261, 0.73, -10.012], [-8.814, 0.732, -10.012], [-2.518, 2.906, -10.009], [-5.036, 2.927, -10.005], [-11.333, 0.725, -10.008], [-7.554, 2.912, -10.005], [-10.062, 2.905, -8.472], [-6.296, 0.731, -8.48], [-0.01, 2.909, -8.472], [-3.78, 0.735, -8.478], [-2.517, 2.907, -8.474], [-5.037, 2.917, -8.468], [-1.258, 0.73, -8.47], [-8.813, 0.732, -8.471], [-7.553, 2.905, -8.469], [-11.335, 0.724, -8.47], [-11.33, 3.631, -7.965], [-1.264, 3.636, -7.961], [-5.041, 1.459, -7.963], [-7.551, 1.454, -7.96], [-12.592, 1.457, -7.957], [-8.807, 3.639, -7.958], [-6.297, 3.641, -7.962], [-2.52, 1.456, -7.958], [-3.774, 3.639, -7.964], [-10.072, 1.449, -7.957], [-1.261, 3.642, -6.422], [-11.33, 3.634, -6.421], [-12.593, 1.459, -6.416], [-7.554, 1.457, -6.42], [-2.514, 1.454, -6.417], [-5.033, 1.466, -6.421], [-6.296, 3.64, -6.423], [-8.814, 3.644, -6.416], [-10.068, 1.458, -6.417], [-3.786, 3.639, -6.423], [-2.525, 4.361, -5.904], [-3.771, 2.186, -5.905], [-6.295, 2.187, -5.906], [-10.075, 4.365, -5.902], [-1.261, 2.19, -5.901], [-5.041, 4.372, -5.908], [-11.33, 2.182, -5.902], [-0.0, 0.002, -5.9], [-7.552, 0.005, -5.902], [-8.811, 2.188, -5.905], [-10.072, 0.0, -4.362], [-3.776, 2.186, -4.365], [-11.33, 2.181, -4.366], [-2.515, -0.001, -4.365], [-6.296, 2.186, -4.366], [-1.256, 2.184, -4.364], [-12.591, 4.362, -4.359], [-7.554, -0.001, -4.364], [-5.037, 0.005, -4.37], [-8.815, 2.188, -4.367], [-3.776, 0.73, -3.855], [-5.037, 2.912, -3.855], [-1.261, 0.734, -3.852], [-2.515, 2.906, -3.851], [-11.332, 0.73, -3.853], [0.003, 2.907, -3.853], [-8.812, 0.734, -3.856], [-10.075, 2.907, -3.853], [-6.296, 0.732, -3.854], [-7.556, 2.907, -3.851], [-3.777, 0.727, -2.313], [-5.036, 2.907, -2.313], [-1.259, 0.727, -2.313], [-2.518, 2.907, -2.313], [-11.33, 0.727, -2.313], [0.0, 2.907, -2.313], [-8.812, 0.727, -2.313], [-10.071, 2.907, -2.313], [-6.294, 0.727, -2.313], [-7.553, 2.907, -2.313], [-2.518, 1.454, -1.799], [-3.777, 3.634, -1.799], [0.0, 1.454, -1.799], [-1.259, 3.634, -1.799], [-10.071, 1.454, -1.799], [-11.33, 3.634, -1.799], [-7.553, 1.454, -1.799], [-8.812, 3.634, -1.799], [-5.036, 1.454, -1.799], [-6.294, 3.634, -1.799], [-2.518, 1.454, -0.257], [-3.777, 3.634, -0.257], [0.0, 1.454, -0.257], [-1.259, 3.634, -0.257], [-10.071, 1.454, -0.257], [-11.33, 3.634, -0.257], [-7.553, 1.454, -0.257], [-8.812, 3.634, -0.257], [-5.036, 1.454, -0.257], [-6.294, 3.634, -0.257], [-1.259, 2.18, 0.257], [-2.518, 4.361, 0.257], [-11.33, 2.18, 0.257], [0.0, 4.361, 0.257], [-8.812, 2.18, 0.257], [-10.071, 4.361, 0.257], [-6.294, 2.18, 0.257], [-7.553, 4.361, 0.257], [-3.777, 2.18, 0.257], [-5.036, 4.361, 0.257], [-1.259, 2.18, 1.799], [-2.518, 4.361, 1.799], [-11.33, 2.18, 1.799], [0.0, 4.361, 1.799], [-8.812, 2.18, 1.799], [-10.071, 4.361, 1.799], [-6.294, 2.18, 1.799], [-7.553, 4.361, 1.799], [-3.777, 2.18, 1.799], [-5.036, 4.361, 1.799], [0.0, 2.907, 2.313], [-1.259, 0.727, 2.313], [-10.071, 2.907, 2.313], [-11.33, 0.727, 2.313], [-7.553, 2.907, 2.313], [-8.812, 0.727, 2.313], [-5.036, 2.907, 2.313], [-6.294, 0.727, 2.313], [-2.518, 2.907, 2.313], [-3.777, 0.727, 2.313], [0.001, 2.91, 3.854], [-1.259, 0.724, 3.849], [-10.07, 2.908, 3.855], [-11.333, 0.727, 3.854], [-7.551, 2.915, 3.85], [-8.812, 0.732, 3.854], [-5.034, 2.913, 3.856], [-6.297, 0.731, 3.853], [-2.518, 2.908, 3.851], [-3.776, 0.726, 3.856], [-0.005, 1.454, 4.365], [-11.329, 3.634, 4.368], [-2.514, 1.454, 4.366], [-10.074, 1.453, 4.37], [-6.294, 3.638, 4.367], [-5.036, 1.456, 4.367], [-3.772, 3.633, 4.372], [-7.554, 1.464, 4.368], [-8.81, 3.637, 4.365], [-1.261, 3.633, 4.367], [0.007, 1.455, 5.905], [-2.52, 1.455, 5.905], [-10.065, 1.457, 5.908], [-11.33, 3.636, 5.905], [-5.03, 1.457, 5.906], [-3.784, 3.638, 5.91], [-8.813, 3.642, 5.903], [-6.296, 3.64, 5.903], [-1.259, 3.635, 5.909], [-7.549, 1.467, 5.908], [-7.554, 0.013, 6.415], [-1.257, 2.174, 6.417], [-11.324, 2.183, 6.42], [-8.814, 2.19, 6.424], [-3.776, 2.186, 6.423], [-10.071, 4.363, 6.422], [-6.283, 2.186, 6.424], [-2.522, 0.001, 6.427], [-5.043, 4.364, 6.426], [-12.586, 4.361, 6.427], [-7.547, 0.022, 7.952], [-1.257, 2.17, 7.953], [-3.77, 2.186, 7.959], [-11.326, 2.19, 7.954], [-10.065, 4.372, 7.964], [-8.82, 2.198, 7.972], [-6.277, 2.197, 7.967], [-5.034, 0.011, 7.965], [-2.516, 4.363, 7.979], [-12.583, 4.364, 7.974], [-7.545, 2.921, 8.446], [-0.004, 2.901, 8.452], [-11.316, 0.743, 8.458], [-2.506, 2.898, 8.463], [-3.788, 0.739, 8.466], [-8.801, 0.738, 8.473], [-6.292, 0.742, 8.471], [-5.01, 2.931, 8.493], [-10.091, 2.931, 8.5], [-1.251, 0.713, 8.498], [-7.552, 2.903, 9.83], [-0.031, 2.851, 9.86], [-11.261, 0.775, 9.86], [-3.841, 0.776, 9.866], [-2.484, 2.852, 9.868], [-8.769, 0.756, 9.885], [-6.336, 0.751, 9.884], [-1.248, 0.653, 9.898], [-4.971, 2.967, 9.91], [-10.128, 2.976, 9.915], [-1.259, 1.99, 11.007], [-9.819, 1.65, 11.04], [-5.295, 1.65, 11.045], [-7.556, 4.148, 11.092], [-3.415, 3.874, 11.141], [-11.708, 3.881, 11.14], [-7.558, 1.951, 12.73], [-11.79, 1.724, 12.746], [-3.323, 1.717, 12.747], [-9.649, 3.942, 12.756], [-5.473, 3.939, 12.758], [-1.266, 3.992, 12.771], [-9.657, 1.774, 14.073], [-5.458, 1.771, 14.073], [-1.263, 1.805, 14.108], [-7.56, 4.032, 14.138], [-11.755, 3.943, 14.152], [-3.363, 3.939, 14.153], [-1.264, 3.981, 15.59], [-9.651, 3.956, 15.571], [-5.466, 3.953, 15.572], [-3.369, 1.772, 15.603], [-11.747, 1.777, 15.602], [-7.558, 1.82, 15.594], [-11.745, 3.971, 17.063], [-7.559, 3.966, 17.063], [-3.372, 3.966, 17.063], [-1.263, 1.789, 17.063], [-9.65, 1.79, 17.063], [-5.465, 1.786, 17.063], [-11.748, 1.805, 18.526], [-7.558, 1.751, 18.534], [-3.368, 1.797, 18.526], [-1.265, 3.956, 18.537], [-9.652, 3.983, 18.556], [-5.466, 3.978, 18.556]]}, "structure_relaxed_in_r2scan": {"lattice_angstrom": [[0.0, 4.361, 0.0], [-12.589, 0.0, 0.0], [3.77, -1.551, 36.147]], "species": ["Al", "Al", "Al", "Ti", "Ti", "Ti", "Cu", "Cu", "Cu", "Cu", "Cu", "Cu", "Ti", "Ti", "Ti", "Al", "Al", "Al", "O", "O", "O", "O", "O", "O", "O", "O", "O", "O", "C", "C", "C", "C", "C", "C", "C", "C", "C", "C", "C", "C", "C", "C", "C", "C", "C", "C", "C", "C", "C", "C", "C", "C", "C", "C", "C", "C", "C", "C", "C", "C", "C", "C", "C", "C", "C", "C", "C", "C", "C", "C", "C", "C", "C", "C", "C", "C", "C", "C", "C", "C", "C", "C", "C", "C", "C", "C", "C", "C", "C", "C", "C", "C", "C", "C", "C", "C", "C", "C", "C", "C", "C", "C", "C", "C", "C", "C", "C", "C", "C", "C", "C", "C", "C", "C", "C", "C", "C", "C", "C", "C", "C", "C", "C", "C", "C", "C", "C", "C", "C", "C", "C", "C", "C", "C", "C", "C", "C", "C", "C", "C", "C", "C", "C", "C", "C", "C", "C", "C", "C", "C", "C", "C", "C", "C", "C", "C", "C", "C", "C", "C", "C", "C", "C", "C", "C", "C", "C", "C", "C", "C", "C", "C", "C", "C", "C", "C", "C", "C", "C", "C", "C", "C", "C", "C", "C", "C", "C", "C", "C", "C", "C", "C", "C", "C", "C", "C", "C", "C", "C", "C", "C", "C", "C", "C", "C", "C", "C", "C", "C", "C", "C", "C", "C", "C", "C", "C", "C", "C", "C", "C", "C", "C", "C", "C", "C", "C", "C", "C", "O", "O", "O", "O", "O", "O", "O", "O", "O", "O", "Al", "Al", "Al", "Ti", "Ti", "Ti", "Cu", "Cu", "Cu", "Cu", "Cu", "Cu", "Ti", "Ti", "Ti", "Al", "Al", "Al", "Cu", "Cu", "Cu", "Cu", "Cu", "Cu", "Ti", "Ti", "Ti", "Al", "Al", "Al", "Cu", "Cu", "Cu", "Cu", "Cu", "Cu"], "cartesian_positions_angstrom": [[-2.931, 1.178, -16.214], [-7.136, 1.176, -16.213], [-11.328, 1.056, -16.214], [-5.034, 3.295, -16.108], [-0.84, 3.357, -16.042], [-9.228, 3.357, -16.042], [-5.033, 1.089, -14.797], [-0.804, 1.197, -14.78], [-9.263, 1.197, -14.779], [-2.985, 3.411, -14.779], [-7.083, 3.406, -14.779], [-11.328, 3.088, -14.749], [-7.182, 1.221, -13.236], [-2.884, 1.224, -13.236], [-11.328, 0.931, -13.167], [-1.048, 3.481, -13.075], [-9.02, 3.482, -13.074], [-5.035, 3.077, -13.054], [-1.314, 2.127, -11.968], [-8.758, 2.128, -11.966], [-5.038, 0.067, -11.957], [-12.549, 4.346, -11.942], [-10.106, 4.351, -11.941], [-6.26, 2.232, -11.925], [-3.812, 2.232, -11.924], [-2.459, 4.311, -11.927], [-7.612, 4.31, -11.925], [-11.331, 2.189, -11.897], [-5.034, 0.01, -10.57], [-1.278, 2.171, -10.562], [-8.795, 2.171, -10.56], [-12.578, 4.357, -10.542], [-10.08, 4.358, -10.54], [-2.507, 4.357, -10.534], [-3.784, 2.189, -10.53], [-6.289, 2.192, -10.532], [-7.566, 4.359, -10.532], [-11.33, 2.174, -10.529], [-10.066, 2.902, -10.032], [-3.776, 0.728, -10.035], [-6.293, 0.731, -10.035], [-0.007, 2.901, -10.034], [-1.255, 0.724, -10.031], [-8.816, 0.727, -10.028], [-2.522, 2.907, -10.021], [-5.036, 2.918, -10.021], [-11.33, 0.721, -10.012], [-7.551, 2.907, -10.02], [-10.068, 2.901, -8.483], [-6.293, 0.726, -8.482], [-0.004, 2.906, -8.482], [-3.778, 0.731, -8.484], [-2.52, 2.907, -8.479], [-5.032, 2.913, -8.48], [-1.256, 0.726, -8.485], [-8.813, 0.729, -8.483], [-7.552, 2.91, -8.477], [-11.334, 0.722, -8.475], [-11.329, 3.631, -7.967], [-1.261, 3.634, -7.966], [-5.036, 1.459, -7.966], [-7.552, 1.455, -7.968], [-12.59, 1.454, -7.966], [-8.814, 3.634, -7.967], [-6.291, 3.634, -7.966], [-2.516, 1.453, -7.969], [-3.775, 3.639, -7.965], [-10.073, 1.448, -7.964], [-1.26, 3.634, -6.425], [-11.332, 3.633, -6.425], [-12.587, 1.456, -6.427], [-7.554, 1.456, -6.427], [-2.519, 1.457, -6.427], [-5.034, 1.459, -6.423], [-6.296, 3.638, -6.426], [-8.811, 3.635, -6.425], [-10.068, 1.452, -6.424], [-3.778, 3.641, -6.425], [-2.518, 4.365, -5.915], [-3.774, 2.187, -5.912], [-6.296, 2.184, -5.913], [-10.072, 4.359, -5.912], [-1.259, 2.18, -5.914], [-5.038, 4.365, -5.912], [-11.327, 2.18, -5.91], [-0.002, 0.003, -5.911], [-7.554, 0.003, -5.912], [-8.811, 2.182, -5.91], [-10.072, 0.001, -4.369], [-3.774, 2.181, -4.369], [-11.33, 2.18, -4.367], [-2.518, 0.003, -4.374], [-6.294, 2.183, -4.369], [-1.26, 2.182, -4.372], [-12.59, 4.36, -4.369], [-7.552, 0.002, -4.371], [-5.035, 0.002, -4.37], [-8.813, 2.18, -4.368], [-3.775, 0.728, -3.854], [-5.033, 2.908, -3.855], [-1.26, 0.728, -3.856], [-2.517, 2.911, -3.856], [-11.331, 0.726, -3.854], [-0.001, 2.907, -3.853], [-8.811, 0.726, -3.854], [-10.071, 2.908, -3.854], [-6.294, 0.729, -3.854], [-7.554, 2.909, -3.856], [-3.777, 0.727, -2.313], [-5.036, 2.907, -2.313], [-1.259, 0.727, -2.313], [-2.518, 2.907, -2.313], [-11.33, 0.727, -2.313], [0.0, 2.907, -2.313], [-8.812, 0.727, -2.313], [-10.071, 2.907, -2.313], [-6.294, 0.727, -2.313], [-7.553, 2.907, -2.313], [-2.518, 1.454, -1.799], [-3.777, 3.634, -1.799], [0.0, 1.454, -1.799], [-1.259, 3.634, -1.799], [-10.071, 1.454, -1.799], [-11.33, 3.634, -1.799], [-7.553, 1.454, -1.799], [-8.812, 3.634, -1.799], [-5.036, 1.454, -1.799], [-6.294, 3.634, -1.799], [-2.518, 1.454, -0.257], [-3.777, 3.634, -0.257], [0.0, 1.454, -0.257], [-1.259, 3.634, -0.257], [-10.071, 1.454, -0.257], [-11.33, 3.634, -0.257], [-7.553, 1.454, -0.257], [-8.812, 3.634, -0.257], [-5.036, 1.454, -0.257], [-6.294, 3.634, -0.257], [-1.259, 2.18, 0.257], [-2.518, 4.361, 0.257], [-11.33, 2.18, 0.257], [0.0, 4.361, 0.257], [-8.812, 2.18, 0.257], [-10.071, 4.361, 0.257], [-6.294, 2.18, 0.257], [-7.553, 4.361, 0.257], [-3.777, 2.18, 0.257], [-5.036, 4.361, 0.257], [-1.259, 2.18, 1.799], [-2.518, 4.361, 1.799], [-11.33, 2.18, 1.799], [0.0, 4.361, 1.799], [-8.812, 2.18, 1.799], [-10.071, 4.361, 1.799], [-6.294, 2.18, 1.799], [-7.553, 4.361, 1.799], [-3.777, 2.18, 1.799], [-5.036, 4.361, 1.799], [0.0, 2.907, 2.313], [-1.259, 0.727, 2.313], [-10.071, 2.907, 2.313], [-11.33, 0.727, 2.313], [-7.553, 2.907, 2.313], [-8.812, 0.727, 2.313], [-5.036, 2.907, 2.313], [-6.294, 0.727, 2.313], [-2.518, 2.907, 2.313], [-3.777, 0.727, 2.313], [0.005, 2.91, 3.858], [-1.254, 0.726, 3.854], [-10.064, 2.906, 3.855], [-11.33, 0.724, 3.854], [-7.553, 2.913, 3.852], [-8.81, 0.733, 3.855], [-5.032, 2.91, 3.854], [-6.294, 0.73, 3.853], [-2.519, 2.904, 3.858], [-3.777, 0.73, 3.855], [0.003, 1.456, 4.368], [-11.322, 3.634, 4.369], [-2.514, 1.45, 4.368], [-10.073, 1.453, 4.37], [-6.292, 3.637, 4.368], [-5.036, 1.457, 4.369], [-3.774, 3.639, 4.368], [-7.551, 1.463, 4.372], [-8.809, 3.641, 4.37], [-1.258, 3.634, 4.368], [0.007, 1.455, 5.912], [-2.519, 1.45, 5.911], [-10.068, 1.453, 5.911], [-11.333, 3.634, 5.911], [-5.029, 1.46, 5.911], [-3.775, 3.64, 5.91], [-8.809, 3.642, 5.911], [-6.298, 3.639, 5.91], [-1.255, 3.629, 5.915], [-7.552, 1.465, 5.915], [-7.553, 0.014, 6.422], [-1.258, 2.173, 6.424], [-11.323, 2.184, 6.425], [-8.817, 2.19, 6.429], [-3.771, 2.188, 6.425], [-10.071, 4.359, 6.427], [-6.285, 2.187, 6.428], [-2.514, -0.001, 6.433], [-5.038, 4.366, 6.423], [-12.588, 4.364, 6.433], [-7.552, 0.006, 7.959], [-1.257, 2.168, 7.966], [-3.773, 2.186, 7.965], [-11.335, 2.181, 7.966], [-10.064, 4.365, 7.974], [-8.815, 2.192, 7.98], [-6.287, 2.19, 7.977], [-5.036, 0.004, 7.97], [-2.518, 4.36, 7.985], [-12.589, 4.361, 7.984], [-7.55, 2.917, 8.478], [-0.007, 2.901, 8.472], [-11.317, 0.732, 8.476], [-2.508, 2.898, 8.475], [-3.788, 0.736, 8.48], [-8.8, 0.735, 8.489], [-6.301, 0.733, 8.484], [-5.018, 2.921, 8.507], [-10.09, 2.919, 8.504], [-1.258, 0.718, 8.515], [-7.554, 2.904, 9.846], [-0.034, 2.858, 9.867], [-11.274, 0.779, 9.87], [-3.835, 0.778, 9.874], [-2.483, 2.859, 9.87], [-8.773, 0.746, 9.89], [-6.332, 0.739, 9.886], [-1.254, 0.665, 9.902], [-4.979, 2.965, 9.914], [-10.131, 2.962, 9.911], [-1.26, 2.015, 11.001], [-9.865, 1.61, 11.021], [-5.248, 1.61, 11.022], [-7.556, 4.161, 11.116], [-3.411, 3.866, 11.184], [-11.706, 3.872, 11.184], [-7.557, 2.005, 12.699], [-11.802, 1.688, 12.729], [-3.311, 1.682, 12.729], [-9.624, 3.899, 12.728], [-5.491, 3.898, 12.73], [-1.264, 4.006, 12.748], [-9.657, 1.74, 13.994], [-5.457, 1.738, 13.994], [-1.263, 1.8, 14.06], [-7.558, 4.038, 14.165], [-11.75, 3.92, 14.165], [-3.366, 3.917, 14.166], [-1.264, 3.973, 15.581], [-9.651, 3.927, 15.559], [-5.465, 3.926, 15.559], [-3.375, 1.756, 15.587], [-11.74, 1.759, 15.587], [-7.558, 1.82, 15.563], [-11.745, 3.955, 17.051], [-7.558, 3.953, 17.05], [-3.371, 3.952, 17.051], [-1.264, 1.773, 17.051], [-9.643, 1.774, 17.05], [-5.473, 1.773, 17.05], [-11.741, 1.79, 18.514], [-7.558, 1.724, 18.538], [-3.376, 1.786, 18.514], [-1.264, 3.934, 18.52], [-9.65, 3.981, 18.542], [-5.465, 3.98, 18.541]]}}], "notes_on_the_results": {"notes": ["the search could add or remove atoms at the chemical potentials given, as if from a reservoir, and the interface energy includes what that gained; had the two crystals been their only source, with pure elements left over, the same cells would give −6.24 J/m², or less if those elements reacted in turn"]}, "run_times": ["structure search with the learned potential PET-MAD, 2 runs (178 to 274 atoms): 1,430 to 1,795 s each on 16 vCPUs (AMD EPYC).", "r²SCAN relaxation in our DFT code (274 atoms): 563 s on 16 vCPUs (AMD EPYC).", "r²SCAN single point in our DFT code (274 atoms): 896 s on 16 vCPUs (AMD EPYC)."]}